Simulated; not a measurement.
{"formula": "KAuBr4", "space_group": "P2_1/c", "property": "relaxed structure and formation energy", "method": {"name": "r²SCAN+rVV10", "program": "dft", "known_error": "On compounds with a large volume per atom in our tests, it missed measured formation enthalpies by 0.06 eV per atom and volumes by 1.7% on average. Its competing phases and elements may have used one too. Put on one zero, their energies agreed within 0.13 meV per atom in nine of ten, but about one magnetic run in fifty ended in another state."}, "notes": ["A learned potential took the relaxation's first steps, and DFT finished it. No distortion of lower symmetry was looked for, except any that an order of spins or orbitals brings, so the crystal may be unstable against one.", "The values with spin–orbit coupling rest on a further run, with no atom moved. All the others leave it out.", "The hull is built from a list of measured and predicted phases of these elements, in the same method. Most of those were relaxed by a learned potential and then loosely by DFT, which in a few left the potential's cell as it was.", "In our tests the cohesive energies of 22 transition metals missed by 0.4 eV per atom on average, and a compound carries its elements' errors in proportion.", "A label such as Au1 counts that element's sites, in the structure's order.", "The formation energy is relative to bcc K, fcc Au and solid Br₂."], "caution": "Some of these results are doubtful; see the notes after them.", "values": {"formation_energy_eV_per_atom": -0.835, "energy_above_hull_meV_per_atom": 0, "cohesive_energy_eV_per_atom": 2.61, "band_gap_eV": 0.96, "gap_is_direct": true, "least_direct_gap_eV": 0.96, "density_g_per_cm3": 4.92, "volume_Å3_per_atom": 31.25, "magnetic_order": "none", "formation_energy_with_spin_orbit_eV_per_atom": -0.836, "band_gap_with_spin_orbit_eV": 0.93, "least_direct_gap_with_spin_orbit_eV": 0.93, "dimensions_of_bonding": 3, "is_polar": false, "nearest_neighbours_Å": {"Au–Br": 2.45, "K–Br": 3.3}, "neighbours": {"K": "9 Br at 3.30 to 3.78 Å [1 more Br at 4.31 Å]", "Au1 and Au2": "4 Br at 2.45 to 2.46 Å [AuBr₄ square]", "Br1": "1 Au at 2.46 Å and 3 K (1 at 3.38, 1 at 3.43 and 1 at 3.46 Å)", "Br2 and Br3": "1 Au at 2.45 Å and 2 K at 3.35 to 3.78 Å", "Br4": "1 Au at 2.45 Å and 2 K at 3.30 and 3.31 Å"}, "lowest_mixture_of_other_formulas": [{"formula": "KAuBr3", "space_group": "P2_1/c", "share_of_atoms": 0.556, "formation_energy_eV_per_atom": -0.938, "structure_is_by_analogy": true}, {"formula": "KAuBr6", "space_group": "P-1", "share_of_atoms": 0.444, "formation_energy_eV_per_atom": -0.619, "structure_is_from": "Alexandria"}], "energy_above_that_mixture_meV_per_atom": -39}, "measured": ["Measured at an unlisted temperature: a = 9.031 Å, b = 6.648 Å, c = 12.800 Å and β = 96.88° (Omrani et al., Acta Crystallographica C, 1999; COD 2008114). The relaxed volume is 1.7% smaller. In the measured cell, the relaxed fractional coordinates put every atom within 0.10 Å of its measured place.", "Measured: density 4.84 g/cm³ (pycnometry).", "Measured: formation enthalpy -486.1 kJ/mol, or -0.8397 eV/atom (isoperibol solution calorimetry).", "Measured: formation enthalpy -486.1 kJ/mol (isoperibol solution calorimetry).", "Measured: volume 31.79 Å³/atom (293 K, diffraction)."], "structure": {"cell": {"a": 8.97, "b": 6.611, "c": 12.769, "beta": 97.94}, "sites": [["K", "4e", 0.204, 0.0581, 0.6805], ["Au", "2a", 0, 0, 0], ["Au", "2b", 0.5, 0, 0], ["Br", "4e", 0.0973, 0.5561, 0.6871], ["Br", "4e", 0.1417, 0.7037, 0.9542], ["Br", "4e", 0.328, 0.2337, 0.4242], ["Br", "4e", 0.4925, 0.6591, 0.3261]], "relaxed_in": "r²SCAN+rVV10", "before_relaxation": {"source": "a measured one from the Crystallography Open Database", "space_group": "P2_1/c", "cell": {"a": 9.031, "b": 6.648, "c": 12.8, "beta": 96.88}, "sites": [["K", "4e", 0.2128, 0.0508, 0.6813], ["Au", "2a", 0, 0, 0], ["Au", "2b", 0.5, 0, 0], ["Br", "4e", 0.0949, 0.5538, 0.6823], ["Br", "4e", 0.1334, 0.7066, 0.9523], ["Br", "4e", 0.3365, 0.2336, 0.4279], ["Br", "4e", 0.4944, 0.6517, 0.3293]]}}, "notes_on_the_results": {"notes": ["Another structure of this formula, in space group P2_1/c too, lies 5 meV per atom above the crystal, which counts as a tie, and has nearly the same volume.", "The relaxed crystal is itself among the listed phases, one from the Materials Project, and the Materials Project or the COD lists a sample in its space group.", "No moments survive from a start with parallel spins.", "The band gap is direct, at Γ.", "In our tests on compounds of Rh, Ir, Pd, Pt or Au with oxygen or a halogen, so narrow a gap in r²SCAN+rVV10 was typically 45 to 65% narrower than HSE06's, which may itself be too wide."]}, "run_times": {"relaxation_and_ground_state": ["r²SCAN+rVV10 single point, 4 runs (24 atoms): from 8 s (18 k-points) to 24 s (64 k-points) on 16 vCPUs (AMD EPYC), summing to 64 s.", "r²SCAN+rVV10 relaxation (24 atoms, 32 k-points, 6 steps): 17 s on 16 vCPUs (AMD EPYC).", "r²SCAN+rVV10 single point with band energies, 2 runs (24 atoms, 36 k-points): 18 s (bands at 21 k-points) and 29 s (bands at 82 k-points) on 16 vCPUs (AMD EPYC).", "r²SCAN+rVV10+SOC single point with band energies (24 atoms, 18 k-points, bands at 13 k-points): 33 s on 16 vCPUs (AMD EPYC).", "Together these used 43 vCPU-minutes."]}}